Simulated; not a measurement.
{"formula": "Sc5SiS4", "space_group": "I4/m", "property": "plasma frequency and Fermi velocity", "method": {"name": "r²SCAN", "program": "The DFT code and BoltzTraP2 26.3.1", "known_error": "In our tests on 28 metals, its plasma frequencies missed the measured ones by 13% in the median and were mostly too high, most of all in the magnets Fe and FeSn, at 1.7 and 2.6 times the measured."}, "notes": ["BoltzTraP2 interpolated the bands from 414 irreducible k-points. The sums over the Fermi surface are at 300 K, without spin–orbit coupling. The plasma frequency is Drude's, unscreened. All electrons are taken to have one mean free path λ, which isn't calculated. Correlations that make electrons heavier are left out."], "values": {"plasma_frequency_eV": 4.67, "rms_fermi_velocity_1e5_m_per_s": 6.14, "resistivity_times_mean_free_path_1e-16_ohm_m2": 14.8, "lowest_plasma_frequency_eV": 4.4, "highest_plasma_frequency_eV": 5.17, "resistivity_times_mean_free_path_along_best_axis_1e-16_ohm_m2": 12.1, "resistivity_times_mean_free_path_along_worst_axis_1e-16_ohm_m2": 16.6}, "structure": {"cell": {"a": 8.34, "c": 5.26}, "sites": [["Sc", "2a", 0, 0, 0], ["Sc", "8h", 0.2035, 0.4022, 0], ["Si", "2b", 0, 0, 0.5], ["S", "8h", 0.0995, 0.6981, 0]], "relaxed_in": "r²SCAN", "starting_structure": "a calculated one from the Alexandria database"}, "ground_state": {"method": "r²SCAN", "program": "dft", "energy_above_hull_meV_per_atom": 2, "magnetic_order": "none"}, "notes_on_the_results": {"notes": ["The plasma frequency is 4.40 eV in the ab plane and 5.17 along c, with a root mean square of 4.67.", "The resistivity times λ is 16.6 × 10⁻¹⁶ Ω m² in the ab plane and 12.1 along c, with a harmonic mean of 14.8."]}, "run_times": {"this_property": ["r²SCAN single point with band energies (10 atoms, 256 k-points, bands at 60 k-points): 12 s on 4 vCPUs (AMD EPYC).", "r²SCAN single point with band energies, 4 runs (10 atoms, 256 k-points): from 10 s (bands at 414 k-points) to 13 s (bands at 320 k-points) on 16 vCPUs (AMD EPYC), summing to 46 s.", "BoltzTraP2, band interpolation and Boltzmann transport, 3 runs (10 atoms, 8 bands): from 5 s (60 irreducible k-points) to 6 s (168 irreducible k-points) on 4 vCPUs (Intel Xeon), summing to 16 s.", "Together these used 14 vCPU-minutes."]}}